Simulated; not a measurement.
{"formula": "C20H12ClNO4S", "space_group": "P-1", "property": "orbital make-up of the electronic states", "method": {"name": "r²SCAN+rVV10, with Löwdin's projections of the states", "program": "our DFT code", "known_error": "In our tests on 61 crystals, our DFT code and VASP agreed within 0.05 eV on a centre and 1 point on a share nine times in ten, but another choice of orbitals often changes a share by 10 to 60% of itself, and typically moves a centre by 0.1 eV, or by 0.3 for an early metal's d and 0.7 for a metal's p."}, "notes": ["Our DFT code projects the states on free atoms' orbitals, made orthogonal by Löwdin's method, and our own script averages over energy, so counts and shares are approximate.", "A shell's centre is the mean energy of the middle 80% of its filled states, over all its element's atoms, and its marks are the means around their 10% and 90% points. Its count includes its share of the bonds, so a formally empty shell has one too.", "Energies are from the valence-band top, and states are counted down to −12 eV. A shell may have gaps between its marks, so its centre is a mean and needn't be a level. Weight in a distant band can pull a mark far out, and the centre too.", "The shares of the highest filled and the lowest empty state are means over any states that are degenerate with them. Those within 0.3 eV can differ, since a flatter band nearby can outweigh that state.", "The rest of the states lies in shells that aren't named, such as most elements' outer s, or in no orbital, as between the atoms.", "The remaining notes are on the crystal's structure and ground state.", "In a crystal of molecules, the gap in r²SCAN+rVV10 was typically 35 to 45% narrower than by G₀W₀ in our tests."], "caution": "Some of these results are doubtful; see the notes after them.", "values": {"filled_shells": {"C 2p": {"electrons_per_atom": 2.6, "centre_eV": -5.11, "lower_mark_eV": -9.6, "upper_mark_eV": -1.1}, "H 1s": {"electrons_per_atom": 0.7, "centre_eV": -5.77, "lower_mark_eV": -9.6, "upper_mark_eV": -3.2}, "O 2p": {"electrons_per_atom": 4.4, "centre_eV": -4.01, "lower_mark_eV": -7.5, "upper_mark_eV": -0.9}, "N 2p": {"electrons_per_atom": 3.2, "centre_eV": -5.78, "lower_mark_eV": -11.2, "upper_mark_eV": -1.3}, "S 3p": {"electrons_per_atom": 3.8, "centre_eV": -3.24, "lower_mark_eV": -7.6, "upper_mark_eV": -0.2}, "Cl 3p": {"electrons_per_atom": 5.1, "centre_eV": -3.25, "lower_mark_eV": -6.5, "upper_mark_eV": -1.5}}, "shares_within_0.3_eV_of_the_valence_band_top_percent": {"C 2p": 49, "S 3p": 28, "O 2p": 22, "the rest": 1}, "shares_within_0.3_eV_of_the_conduction_band_bottom_percent": {"C 2p": 76, "O 2p": 19, "N 2p": 1, "the rest": 4}, "shares_of_the_highest_filled_state_percent": {"C 2p": 51, "S 3p": 27, "O 2p": 20, "Cl 3p": 1, "the rest": 1}, "shares_of_the_lowest_empty_state_percent": {"C 2p": 72, "O 2p": 22, "N 2p": 1, "the rest": 4}}, "structure": {"cell": {"a": 8.534, "b": 10.161, "c": 10.316, "alpha": 112.88, "beta": 99.39, "gamma": 93.08}, "sites": [["C", "2i", 0.0096, 0.2602, 0.461], ["C", "2i", 0.0198, 0.8431, 0.8328], ["C", "2i", 0.0497, 0.7543, 0.3325], ["C", "2i", 0.0774, 0.2864, 0.2569], ["C", "2i", 0.0878, 0.8695, 0.6255], ["C", "2i", 0.0931, 0.3393, 0.4046], ["C", "2i", 0.101, 0.9206, 0.7748], ["C", "2i", 0.1501, 0.8811, 0.4048], ["C", "2i", 0.1738, 0.9484, 0.5609], ["C", "2i", 0.2216, 0.9395, 0.3183], ["C", "2i", 0.2787, 0.4864, 0.016], ["C", "2i", 0.3156, 0.3581, 0.9197], ["C", "2i", 0.3319, 0.0536, 0.35], ["C", "2i", 0.3353, 0.5346, 0.1629], ["C", "2i", 0.3791, 0.0778, 0.2279], ["C", "2i", 0.4099, 0.2758, 0.9729], ["C", "2i", 0.4275, 0.7659, 0.823], ["C", "2i", 0.4306, 0.4518, 0.2137], ["C", "2i", 0.4478, 0.7407, 0.5767], ["C", "2i", 0.4681, 0.3217, 0.1196], ["H", "2i", 0.0331, 0.8821, 0.9483], ["H", "2i", 0.0243, 0.6987, 0.2164], ["H", "2i", 0.1415, 0.3466, 0.2109], ["H", "2i", 0.1679, 0.4393, 0.4754], ["H", "2i", 0.1777, 1.0205, 0.8427], ["H", "2i", 0.1811, 0.8795, 0.2029], ["H", "2i", 0.2743, 0.3227, 0.8051], ["H", "2i", 0.3069, 0.6357, 0.2366], ["H", "2i", 0.3121, 0.7031, 0.7624], ["H", "2i", 0.439, 0.1754, 0.8979], ["H", "2i", 0.4073, 0.8627, 0.91], ["H", "2i", 0.4746, 0.4888, 0.3284], ["O", "2i", 0.0275, 0.316, 0.6075], ["O", "2i", 0.2586, 0.0647, 0.6343], ["O", "2i", 0.3211, 0.0095, 0.101], ["O", "2i", 0.3417, 0.6398, 0.5155], ["N", "2i", 0.502, 0.1902, 0.2764], ["S", "2i", 0.4421, 0.1817, 0.5132], ["Cl", "2i", 0.1603, 0.5907, 0.951]], "relaxed_in": "r²SCAN+rVV10", "starting_structure": "a measured one from the Crystallography Open Database"}, "ground_state": {"method": "r²SCAN+rVV10", "program": "our DFT code", "energy_above_hull_meV_per_atom": 271, "magnetic_order": "none"}, "notes_on_the_results": {"notes": ["What a shell has below the lowest energy that is counted, as in the 2s bands of N, O and F, is left out, so its count can be short. That limit may run through a band here, so the marks and centres of N 2p may depend on it.", "The remaining notes are on the crystal's structure and ground state.", "Its volume ends 5% smaller than in the measured structure from which it began. The calculation leaves out thermal and zero-point expansion."]}, "run_times": {"this_property": ["Our DFT code, r²SCAN+rVV10 single point with density of states (78 atoms, 3×3×3 k-mesh, 252-point k-mesh for the density of states): 6.1 min on 16 vCPUs (Intel Xeon)."]}}